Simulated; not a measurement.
{"subject": "A step of wet etching: the Ti–O bond of TiF₃–OTi(OH)₃, attacked in water by HF with H₃O⁺, with 3 further water molecules", "context": "The cluster is a free molecule that stands for one site of TiO₂, with no lattice to hold it. A metal starts with at most four neighbours here, fewer than it has in many solids, and so may react far more easily than its film. Its levels include its uptake of water, which is taken to be fast, so they aren't like for like with a nonmetal's. It can take up only the case's own few waters, which it shares with any second metal, so it may still have too few. The etchant is met in acidified HF. Clusters and etchants are crossed systematically, so this needn't be a workable etch, and one step's rate isn't a film's etch rate.", "cluster_smiles": "[OH][Ti]([OH])([OH])[O:2][Ti:1]([F])([F])[F]", "etchant_smiles": "[FH:3].[OH3+]", "numbered_atoms": "1 is the centre, 2 leaves it, and 3 or an atom like it attacks. Protons on N, O, S and halogens are free to move, so the names are of the starting forms.", "total_charge": 1, "method": {"search": "A learned potential (OrbMol-v2), with a correction for the solvent that we fitted to DFT, searched at random for the complexes, intermediates and saddles, with protons passing directly or by way of the other molecules. It kept only paths on which the named etchant breaks the named bond, though a water may bind the centre too, and which leave the cluster's other bonds whole. So an attack by another of the molecules, on another bond or on a capping group may be faster. It also left out structures with a further bridge to a metal, which can be much lower. Most of that search ran on a quicker network that we taught to copy the potential, which then refined the lowest. A second search tried more of the waters on each metal, and other ways of sharing them and their protons, at the minima and saddles of the likelier paths, and a third did so again at those that then seemed to decide the barrier. DFT converged those that seemed clearly lower, and ωB97M-V chose among them. B3LYP-D4 binds each of a metal's ligands about 10 kJ/mol more weakly than ωB97M-V. That, and its liking for H₃O⁺, were then allowed for in choosing those forms, the paths and the side wells. All structures are closed shells, so no path by way of radicals, or of the solid's own electrons and holes, was searched.", "structures_and_vibrations": "B3LYP-D4 in PySCF, in a C-PCM continuum of water with SMD's radii (but at least 2 Å for metals), then converged the lowest candidates, followed each saddle downhill to both its ends by relaxations in short steps, and gave the vibrations, by differences of its forces. Its basis is def2-SVP on H to F, and def2-TZVP on heavier atoms without the main groups' f functions, with diffuse functions on N, chalcogens and halogens. Every structure, vibration and energy here is from DFT or beyond. ", "energies": "Final energies are single points by PySCF, in the def2-TZVPD basis with density fitting, in SMD's continuum of water at 25 °C, with SMD18's radii for Br and I and at least 2 Å for each metal. Elements past Kr have def2's scalar-relativistic core potentials, and there is no other relativity, no spin–orbit coupling and no counterpoise correction. The second continuum is C-PCM, with 1.2 times the van der Waals radii (1.32 Å for H, and at least 2.4 Å for metals) and no surface tensions. The values in a vacuum are on the same structures. There most ions with two or more negative charges don't bind their last electrons, which only the basis holds in. CCSD(T) is a composite estimate of its basis limit in a vacuum, with ωB97M-V's solvation energy added: Hartree–Fock in quadruple zeta, MP2's correlation extrapolated from triple and quadruple zeta (both by PySCF), and Psi4's DLPNO-CCSD(T) less its local MP2 in triple zeta, with its normal cut-offs, but for a tight one on pairs and looser ones on triples. The bases are jun-cc-pV(n+d)Z for H, B to F and Al to Cl, cc-pwCVnZ for the d block, and aug-cc-pwCVnZ less its highest diffuse shell for the heavier p block, with core potentials from Cu on. The d block's outer cores and the heavier p block's d shells are correlated, and other cores are frozen. On 14 small reactions of ours, the local approximation was 0.014 eV (0.6% of their mean size) from canonical CCSD(T) on average, and at most 0.04 eV (3%), and bound every complex a little too weakly. ωB97M-V was repeated in def2-QZVPPD, as a check of the basis. Psi4 repeated ωB97M-V as a second code, with PCMSolver's IEF-PCM on the same spheres, in the median of five tilings. It began from PySCF's orbitals in a small basis, and took from PySCF SMD's surface tensions and any core potentials' integrals.", "charges_and_bond_orders": "Charges, Wiberg's bond orders (both in intrinsic atomic orbitals) and frontier levels are ωB97M-V's in SMD. Atoms are numbered by their lines in that point's own structure, and angles are in degrees.", "free_energies": "A free energy adds to each method's energy the zero-point and thermal terms of a rigid rotor and harmonic oscillator, with Grimme's free-rotor entropy for soft modes, at 1 mol/L. Each state is the lowest arrangement that was found for it, with no symmetry number or entropy of conformers, so values are for one bond. Changes of conformer and of hydrogen bonds, the moves of protons away from an intermediate's centre or within the reactants' and products' complexes, and a metal's uptake of water are all taken to be fast.", "barriers_and_rates": "The barrier is the largest rise in free energy along the path, from the separate reactants, their complex, or any intermediate that is reached before that rise's top. B3LYP-D4, with estimated thermal terms, judges which minima off the path are so reached. But where such a minimum seemed deep enough to raise the barrier, and its way in lay within about 30 kJ/mol of that top, ωB97M-V at 25 °C settles it for all methods. Every method's barrier is along the path that is lowest by ωB97M-V, which needn't be its own lowest. Rates are Eyring's, with no tunnelling or recrossing. The continuum is that of pure water at 25 °C at every temperature, which is a rough stand-in for a hot or concentrated bath, and its own entropy is counted in the energy. Bringing molecules together costs a gas's entropy here, so a barrier from the separate reactants probably grows too fast with temperature, by roughly 15 kJ/mol in 100 K, and these rates give no reliable activation energy."}, "known_errors": "These calculations missed their check against measurements, in every method. On 31 measured rates of molecules in water, ωB97M-V's barriers are 13 kJ/mol (17%) off on average, which is over a hundredfold in rate. It orders 49 of 53 clearly different pairs of molecules' rates rightly, but its differences are about as far off as the measured ones are large. Against 19 etch rates of Si, Ge and their compounds, each taken as one site's barrier, it's 27 kJ/mol (30%) off, and orders only 16 of 21 clear pairs rightly, so it doesn't predict selectivities. Its 22 activation energies are 30 kJ/mol (51%) too low on average. No molecule tested an oxidation, fluoride's attack on Si, or any bond of Si or Ge but Si–O, and nothing tested HfO₂, ZrO₂, a low-k film or any III–V compound but AlN. For metals, ωB97M-V's barriers are 15 kJ/mol (29%) too low on average for eight exchanges on dissolved Al and Ga. Against nine etch rates of metals' oxides they are 44 (54%) too low, and order only 8 of 14 clear pairs rightly. In our own tests, three new searches in place of the one, with an earlier and less thorough way of following them up, moved 102 barriers by 4 kJ/mol (6%) on average, 13 of them by over 10, and by at most 26. Converging and vibrating the structures again in a triple-zeta basis on every atom moved 21 smaller cases' barriers by 1.2 kJ/mol (1.4%) on average, and by at most 4. The forces leave out the grid's response. Adding it, on a finer grid, moved 34 structures' free energies by 0.3 kJ/mol on average (0.4% of a typical barrier), and by at most 3.", "separate_reactants": {"about": "The zero of every level is the cluster alone at 1 mol/L, and the etchant together with its waters at 1 mol/L, each in the continuum. That leaves out the coming together of HF and H₃O⁺ from a dilute bath, whose free energy is +21 kJ/mol by ωB97M-V at 1 mol/L, from three waters round each. Its metal has taken up no more water there, so the other levels include any that it then binds.", "cluster": {"centre": "Ti6", "centre's_charge": 1.69, "centre's_neighbours": [{"atoms": "Ti6–O5", "group": "O(Ti), which leaves", "length_ang": 1.74, "bond_order": 1.2, "charge": -0.71, "hydrogen_bonds_accepted": 0}, {"atoms": "Ti6–F7", "group": "F", "length_ang": 1.788, "bond_order": 0.81, "charge": -0.5, "hydrogen_bonds_accepted": 0, "angle_from_the_leaving_atom": 109}, {"atoms": "Ti6–F8", "group": "F", "length_ang": 1.787, "bond_order": 0.81, "charge": -0.5, "hydrogen_bonds_accepted": 0, "angle_from_the_leaving_atom": 109}, {"atoms": "Ti6–F9", "group": "F", "length_ang": 1.787, "bond_order": 0.81, "charge": -0.5, "hydrogen_bonds_accepted": 0, "angle_from_the_leaving_atom": 109}], "highest_filled_eV": -11.75, "lowest_empty_eV": 0.03}, "etchant_with_its_waters": {"molecules": "HF + H₃O⁺ + 3 H₂O", "highest_filled_eV": -12.274, "imaginary_modes_counted_as_real_per_cm": ["30i"]}}, "mechanism": "binding first: the metal takes a new group, beside its waters or in place of one, and the bond breaks afterwards", "lowest_path_found": [{"point": "the reactants' complex", "molecules": "Ti₂H₁₂O₈F₃⁺ + HF", "free_energy_at_25_C_kJ_per_mol": {"ωB97M-V": -67.7, "PBE0-D3(BJ)": -36.3, "r²SCAN-D4": -56.8, "LC-ωPBE-D3(BJ)": -49.1, "ωB97M-V in C-PCM": -80.2}, "energy_without_thermal_terms_by_ωB97M-V_kJ_per_mol": -143.7, "centre": "Ti6", "centre's_charge": 1.6, "centre's_neighbours": [{"atoms": "Ti6–O5", "group": "O(Ti), which leaves", "length_ang": 1.802, "bond_order": 1.0, "charge": -0.65, "hydrogen_bonds_accepted": 0}, {"atoms": "Ti6–F7", "group": "F", "length_ang": 1.828, "bond_order": 0.75, "charge": -0.53, "hydrogen_bonds_accepted": 0, "angle_from_the_leaving_atom": 101}, {"atoms": "Ti6–F8", "group": "F", "length_ang": 1.813, "bond_order": 0.79, "charge": -0.5, "hydrogen_bonds_accepted": 0, "angle_from_the_leaving_atom": 98}, {"atoms": "Ti6–F9", "group": "F", "length_ang": 1.879, "bond_order": 0.61, "charge": -0.55, "hydrogen_bonds_accepted": 1, "angle_from_the_leaving_atom": 96}, {"atoms": "Ti6–O13", "group": "OH₂", "length_ang": 2.158, "bond_order": 0.31, "charge": -0.72, "hydrogen_bonds_accepted": 0, "angle_from_the_leaving_atom": 91}, {"atoms": "Ti6–O14", "group": "OH₂", "length_ang": 2.216, "bond_order": 0.26, "charge": -0.71, "hydrogen_bonds_accepted": 0, "angle_from_the_leaving_atom": 173}]}, {"point": "saddle 1", "what": "Between the two ends of its descents, Ti6–F10 forms and H16 moves from F10 to O3.", "unstable_mode_per_cm": "81i", "that_mode_mostly_changes": ["Ti6–F10"], "free_energy_at_25_C_kJ_per_mol": {"ωB97M-V": -29.9, "PBE0-D3(BJ)": -4.9, "r²SCAN-D4": -23.1, "LC-ωPBE-D3(BJ)": -14.0, "ωB97M-V in C-PCM": -38.0}, "energy_without_thermal_terms_by_ωB97M-V_kJ_per_mol": -115.1, "centre": "Ti6", "centre's_charge": 1.64, "centre's_neighbours": [{"atoms": "Ti6–O5", "group": "O(Ti), which leaves", "length_ang": 1.804, "bond_order": 0.96, "charge": -0.68, "hydrogen_bonds_accepted": 0}, {"atoms": "Ti6–F7", "group": "F", "length_ang": 1.815, "bond_order": 0.75, "charge": -0.52, "hydrogen_bonds_accepted": 0, "angle_from_the_leaving_atom": 136}, {"atoms": "Ti6–F8", "group": "F", "length_ang": 1.807, "bond_order": 0.8, "charge": -0.5, "hydrogen_bonds_accepted": 0, "angle_from_the_leaving_atom": 100}, {"atoms": "Ti6–F9", "group": "F", "length_ang": 1.791, "bond_order": 0.83, "charge": -0.48, "hydrogen_bonds_accepted": 0, "angle_from_the_leaving_atom": 108}, {"atoms": "Ti6–F10", "group": "FH", "length_ang": 2.794, "bond_order": 0.07, "charge": -0.56, "hydrogen_bonds_accepted": 0, "angle_from_the_leaving_atom": 74}, {"atoms": "Ti6–O13", "group": "OH₂", "length_ang": 2.195, "bond_order": 0.28, "charge": -0.7, "hydrogen_bonds_accepted": 1, "angle_from_the_leaving_atom": 83}], "other_changing_bonds": [{"atoms": "O3–H16", "length_ang": 1.425, "bond_order": 0.24}, {"atoms": "F10–H16", "length_ang": 1.006, "bond_order": 0.56}]}, {"point": "intermediate 1", "what": "an intermediate with the bond whole, and a new group other than water on the metal", "molecules": "Ti₂H₁₁O₇F₄⁺ + H₂O", "free_energy_at_25_C_kJ_per_mol": {"ωB97M-V": -92.0, "PBE0-D3(BJ)": -57.5, "r²SCAN-D4": -79.3, "LC-ωPBE-D3(BJ)": -74.4, "ωB97M-V in C-PCM": -101.0}, "energy_without_thermal_terms_by_ωB97M-V_kJ_per_mol": -177.8, "centre": "Ti6", "centre's_charge": 1.64, "centre's_neighbours": [{"atoms": "Ti6–O5", "group": "O(Ti), which leaves", "length_ang": 1.954, "bond_order": 0.57, "charge": -0.63, "hydrogen_bonds_accepted": 0}, {"atoms": "Ti6–F7", "group": "F", "length_ang": 1.828, "bond_order": 0.75, "charge": -0.52, "hydrogen_bonds_accepted": 0, "angle_from_the_leaving_atom": 167}, {"atoms": "Ti6–F8", "group": "F", "length_ang": 1.808, "bond_order": 0.81, "charge": -0.49, "hydrogen_bonds_accepted": 0, "angle_from_the_leaving_atom": 96}, {"atoms": "Ti6–F9", "group": "F", "length_ang": 1.886, "bond_order": 0.61, "charge": -0.56, "hydrogen_bonds_accepted": 1, "angle_from_the_leaving_atom": 86}, {"atoms": "Ti6–F10", "group": "F", "length_ang": 1.865, "bond_order": 0.65, "charge": -0.54, "hydrogen_bonds_accepted": 1, "angle_from_the_leaving_atom": 87}, {"atoms": "Ti6–O13", "group": "OH₂", "length_ang": 2.17, "bond_order": 0.31, "charge": -0.72, "hydrogen_bonds_accepted": 0, "angle_from_the_leaving_atom": 84}]}, {"point": "saddle 2", "what": "Between the two ends of its descents, Ti6–O5 breaks.", "unstable_mode_per_cm": "55i", "that_mode_mostly_changes": ["O5–Ti6"], "free_energy_at_25_C_kJ_per_mol": {"ωB97M-V": -42.1, "PBE0-D3(BJ)": -8.2, "r²SCAN-D4": -21.5, "LC-ωPBE-D3(BJ)": -31.6, "ωB97M-V in C-PCM": -43.2}, "energy_without_thermal_terms_by_ωB97M-V_kJ_per_mol": -126.8, "centre": "Ti6", "centre's_charge": 1.67, "centre's_neighbours": [{"atoms": "Ti6–O5", "group": "O(Ti), which leaves", "length_ang": 2.99, "bond_order": 0.06, "charge": -0.55, "hydrogen_bonds_accepted": 0}, {"atoms": "Ti6–F7", "group": "F", "length_ang": 1.787, "bond_order": 0.84, "charge": -0.48, "hydrogen_bonds_accepted": 0, "angle_from_the_leaving_atom": 178}, {"atoms": "Ti6–F8", "group": "F", "length_ang": 1.827, "bond_order": 0.73, "charge": -0.54, "hydrogen_bonds_accepted": 0, "angle_from_the_leaving_atom": 70}, {"atoms": "Ti6–F9", "group": "F", "length_ang": 1.891, "bond_order": 0.58, "charge": -0.55, "hydrogen_bonds_accepted": 1, "angle_from_the_leaving_atom": 83}, {"atoms": "Ti6–F10", "group": "F", "length_ang": 1.833, "bond_order": 0.73, "charge": -0.54, "hydrogen_bonds_accepted": 0, "angle_from_the_leaving_atom": 83}, {"atoms": "Ti6–O13", "group": "OH", "length_ang": 1.896, "bond_order": 0.75, "charge": -0.8, "hydrogen_bonds_accepted": 1, "angle_from_the_leaving_atom": 74}]}, {"point": "the products' complex", "molecules": "TiH₉O₆⁺ + TiH₄O₂F₄", "free_energy_at_25_C_kJ_per_mol": {"ωB97M-V": -77.7, "PBE0-D3(BJ)": -43.0, "r²SCAN-D4": -64.9, "LC-ωPBE-D3(BJ)": -60.3, "ωB97M-V in C-PCM": -92.9}, "energy_without_thermal_terms_by_ωB97M-V_kJ_per_mol": -157.7, "centre": "Ti6", "centre's_charge": 1.66, "centre's_neighbours": [{"atoms": "Ti6–O5", "group": "OH(Ti), which leaves", "length_ang": 4.146, "bond_order": 0, "charge": -0.73, "hydrogen_bonds_accepted": 1}, {"atoms": "Ti6–F7", "group": "F", "length_ang": 1.822, "bond_order": 0.76, "charge": -0.52, "hydrogen_bonds_accepted": 0}, {"atoms": "Ti6–F8", "group": "F", "length_ang": 1.803, "bond_order": 0.81, "charge": -0.49, "hydrogen_bonds_accepted": 0}, {"atoms": "Ti6–F9", "group": "F", "length_ang": 1.874, "bond_order": 0.62, "charge": -0.54, "hydrogen_bonds_accepted": 1}, {"atoms": "Ti6–F10", "group": "F", "length_ang": 1.804, "bond_order": 0.81, "charge": -0.49, "hydrogen_bonds_accepted": 0}, {"atoms": "Ti6–O11", "group": "OH₂", "length_ang": 2.088, "bond_order": 0.39, "charge": -0.7, "hydrogen_bonds_accepted": 0}, {"atoms": "Ti6–O13", "group": "OH₂", "length_ang": 2.148, "bond_order": 0.32, "charge": -0.72, "hydrogen_bonds_accepted": 0}]}], "barrier": {"at_25_C_kJ_per_mol": {"ωB97M-V": 49.9, "PBE0-D3(BJ)": 49.3, "r²SCAN-D4": 57.8, "LC-ωPBE-D3(BJ)": 42.8, "ωB97M-V in C-PCM": 57.8}, "range_over_the_methods_kJ_per_mol": 15.0, "that_range_as_percent_of_ωB97M-V's_barrier": 30, "by_ωB97M-V_it_runs": "from intermediate 1 to saddle 2", "its_parts_by_ωB97M-V_kJ_per_mol": {"energy_in_a_vacuum": 74.2, "the_continuum": -23.2, "zero_point_energy": -1.1, "thermal_enthalpy": -1.2, "minus_T_times_entropy": 1.2}, "the_same_rise_by_the_structures'_B3LYP-D4_kJ_per_mol": 42.2, "the_same_rise_in_repeats_kJ_per_mol": {"ωB97M-V/def2-QZVPPD": 50.4, "ωB97M-V by Psi4": 50.2}}, "rates": [{"celsius": 25, "barrier_by_ωB97M-V_kJ_per_mol": 49.9, "log10_of_the_rate_per_second_with_1_mol_per_L_of_etchant_with_its_parts_together": {"ωB97M-V": 4.1, "PBE0-D3(BJ)": 4.2, "r²SCAN-D4": 2.7, "LC-ωPBE-D3(BJ)": 5.3, "ωB97M-V in C-PCM": 2.7}}, {"celsius": 80, "barrier_by_ωB97M-V_kJ_per_mol": 50.3, "log10_of_the_rate_per_second_with_1_mol_per_L_of_etchant_with_its_parts_together": {"ωB97M-V": 5.4, "PBE0-D3(BJ)": 5.5, "r²SCAN-D4": 4.3, "LC-ωPBE-D3(BJ)": 6.5, "ωB97M-V in C-PCM": 4.3}}], "other_minima": [{"point": "intermediate 2", "what": "an intermediate with the bond whole, and a new group other than water on the metal", "molecules": "Ti₂H₁₁O₇F₄⁺ + H₂O", "free_energy_at_25_C_kJ_per_mol": {"ωB97M-V": -85.3, "PBE0-D3(BJ)": -46.0, "r²SCAN-D4": -62.1, "LC-ωPBE-D3(BJ)": -71.1, "ωB97M-V in C-PCM": -90.4}, "energy_without_thermal_terms_by_ωB97M-V_kJ_per_mol": -173.9, "centre": "Ti6", "centre's_charge": 1.66, "centre's_neighbours": [{"atoms": "Ti6–O5", "group": "OH(Ti), which leaves", "length_ang": 2.073, "bond_order": 0.42, "charge": -0.79, "hydrogen_bonds_accepted": 0}, {"atoms": "Ti6–F7", "group": "F", "length_ang": 1.811, "bond_order": 0.8, "charge": -0.49, "hydrogen_bonds_accepted": 0, "angle_from_the_leaving_atom": 175}, {"atoms": "Ti6–F8", "group": "F", "length_ang": 1.834, "bond_order": 0.73, "charge": -0.5, "hydrogen_bonds_accepted": 1, "angle_from_the_leaving_atom": 88}, {"atoms": "Ti6–F9", "group": "F", "length_ang": 1.827, "bond_order": 0.75, "charge": -0.52, "hydrogen_bonds_accepted": 0, "angle_from_the_leaving_atom": 85}, {"atoms": "Ti6–F10", "group": "F", "length_ang": 1.856, "bond_order": 0.65, "charge": -0.53, "hydrogen_bonds_accepted": 1, "angle_from_the_leaving_atom": 88}, {"atoms": "Ti6–O12", "group": "OH₂", "length_ang": 2.138, "bond_order": 0.34, "charge": -0.71, "hydrogen_bonds_accepted": 0, "angle_from_the_leaving_atom": 85}]}], "ways_into_side_wells": [{"from": "intermediate 1", "to": "intermediate 2", "point": "saddle 3", "what": "Between the two ends of its descents, H22 moves from O14 to O5 and H27 moves from O11 to O14.", "unstable_mode_per_cm": "545i", "that_mode_mostly_changes": ["O5–H22", "O14–H22"], "free_energy_at_25_C_kJ_per_mol": {"ωB97M-V": -55.2, "PBE0-D3(BJ)": -24.7, "r²SCAN-D4": -50.8, "LC-ωPBE-D3(BJ)": -38.2, "ωB97M-V in C-PCM": -61.3}, "energy_without_thermal_terms_by_ωB97M-V_kJ_per_mol": -132.0, "centre": "Ti6", "centre's_charge": 1.65, "centre's_neighbours": [{"atoms": "Ti6–O5", "group": "O(Ti), which leaves", "length_ang": 2.003, "bond_order": 0.51, "charge": -0.74, "hydrogen_bonds_accepted": 1}, {"atoms": "Ti6–F7", "group": "F", "length_ang": 1.828, "bond_order": 0.76, "charge": -0.52, "hydrogen_bonds_accepted": 0, "angle_from_the_leaving_atom": 167}, {"atoms": "Ti6–F8", "group": "F", "length_ang": 1.81, "bond_order": 0.8, "charge": -0.5, "hydrogen_bonds_accepted": 0, "angle_from_the_leaving_atom": 95}, {"atoms": "Ti6–F9", "group": "F", "length_ang": 1.898, "bond_order": 0.58, "charge": -0.56, "hydrogen_bonds_accepted": 1, "angle_from_the_leaving_atom": 88}, {"atoms": "Ti6–F10", "group": "F", "length_ang": 1.835, "bond_order": 0.73, "charge": -0.53, "hydrogen_bonds_accepted": 0, "angle_from_the_leaving_atom": 88}, {"atoms": "Ti6–O13", "group": "OH₂", "length_ang": 2.158, "bond_order": 0.32, "charge": -0.72, "hydrogen_bonds_accepted": 0, "angle_from_the_leaving_atom": 84}], "other_changing_bonds": [{"atoms": "O5–H22", "length_ang": 1.296, "bond_order": 0.33}, {"atoms": "O14–H22", "length_ang": 1.144, "bond_order": 0.48}]}], "net_reaction": {"about": "That bond's reaction with the neutral reagent, between separate molecules in the continuum with no explicit water, each at 1 mol/L but for water, which is pure. Against eight measured equilibria, ωB97M-V's net reactions are 28 kJ/mol (109%) too favourable for the four in which HF replaces a borate's OH, and 6 (47%) off on average for the rest. Against the NBS tables (Wagman et al., J. Phys. Chem. Ref. Data 11, Suppl. 2, 1982), ωB97M-V in SMD hydrates a lone HF 14 kJ/mol (43%) too weakly, and a water 4 kJ/mol (16%) too strongly, which by itself makes the side with HF too high.", "smiles": "F + [OH][Ti]([OH])([OH])[O][Ti]([F])([F])[F] >> [F][Ti]([F])([F])[F] + [OH][Ti]([OH])([OH])[OH]", "free_energy_at_25_C_kJ_per_mol": {"ωB97M-V": -12.5, "PBE0-D3(BJ)": -8.9, "r²SCAN-D4": -14.8, "LC-ωPBE-D3(BJ)": -13.9, "CCSD(T)": 2.0, "ωB97M-V in C-PCM": -6.7}, "energy_without_thermal_terms_by_ωB97M-V_kJ_per_mol": 3.1}, "other_saddles_or_held_points": {"about": "These are the structures' own B3LYP-D4 energies, with no thermal terms, above the reactants' complex. None is on the paths above.", "list": [{"between": ["the products' complex", "an intermediate with the bond whole, and a new group other than water on the metal"], "is_a_saddle": true, "energy_kJ_per_mol": 15.2, "changing_bonds_ang": ["O–Ti 2.95"]}, {"between": ["the products' complex", "intermediate 2"], "is_a_saddle": true, "energy_kJ_per_mol": 18.8, "changing_bonds_ang": ["O–Ti 3.13"]}, {"between": ["intermediate 2", "an intermediate with the bond whole, and a new group other than water on the metal"], "is_a_saddle": true, "energy_kJ_per_mol": 22.6, "changing_bonds_ang": ["O–H 1.33", "O–H 1.69", "O–H 1.12"]}]}, "starts_in_the_search": 10834, "series": ["MF₃–OM(OH)₃, in which what changes is the element M", "TiF₃–OTi(OH)₃ with each etchant"], "structures_ang": {"the separate cluster": ["O -1.407 1.266 -1.791", "Ti -0.388 0.017 -0.986", "O 1.245 -0.061 -1.739", "O -1.182 -1.597 -1.048", "O -0.177 0.498 0.816", "Ti 0.642 0.238 2.329", "F 2.309 0.868 2.196", "F -0.246 1.099 3.619", "F 0.688 -1.515 2.678", "H -2.267 1.127 -2.221", "H 1.584 0.486 -2.467", "H -0.802 -2.424 -1.386"], "the reactants' complex": ["O -0.004 1.227 1.361", "Ti 1.051 1.041 -0.488", "O -0.342 2.020 -1.307", "O 2.303 1.056 -1.772", "O 0.357 -0.624 -0.640", "Ti -0.530 -2.038 0.040", "F -0.576 -3.145 -1.414", "F 0.864 -2.857 0.861", "F -1.125 -1.163 1.593", "F -2.618 1.334 -1.005", "O 1.812 2.960 0.211", "O 2.590 0.381 0.885", "O -2.398 -1.309 -0.757", "O -1.834 -3.617 0.885", "H -0.454 0.398 1.652", "H -1.652 1.663 -1.149", "H 0.405 1.635 2.140", "H 3.017 1.697 -1.924", "H 2.488 2.939 0.909", "H -0.178 2.580 -2.083", "H 3.310 -0.146 0.502", "H 1.155 3.620 0.489", "H 2.306 -0.084 1.690", "H -2.505 -0.328 -0.832", "H -2.654 -1.677 -1.617", "H -2.263 -4.225 0.262", "H -2.525 -3.338 1.509"], "saddle 1": ["O -0.637 1.454 0.109", "Ti 1.065 0.476 -0.765", "O 0.467 0.956 -2.490", "O 2.750 -0.071 -1.089", "O 0.090 -1.056 -0.765", "Ti -1.421 -2.039 -0.831", "F -3.168 -1.738 -1.222", "F -1.070 -3.053 -2.285", "F -1.251 -3.381 0.344", "F -1.612 -0.208 -2.933", "O 1.792 2.518 -0.629", "O 1.555 0.396 1.307", "O -2.006 -0.780 0.870", "O -0.270 -0.809 2.879", "H -1.315 0.811 0.424", "H -0.765 0.324 -2.827", "H -0.486 2.085 0.831", "H 3.574 0.074 -0.597", "H 2.415 2.717 0.091", "H 0.711 1.775 -2.948", "H 2.420 0.018 1.530", "H 1.148 3.246 -0.636", "H 0.893 -0.026 1.921", "H -2.934 -0.831 1.154", "H -1.436 -0.853 1.687", "H 0.014 -1.684 3.191", "H -0.522 -0.318 3.679"], "intermediate 1": ["O -0.670 -1.541 0.604", "Ti -0.143 0.189 0.894", "O -0.772 -0.139 2.961", "O -2.033 1.045 0.590", "O 0.236 0.602 -0.727", "Ti -0.227 0.430 -2.618", "F -0.789 -0.104 -4.273", "F 0.232 2.115 -3.086", "F -1.972 0.922 -2.100", "F 1.491 -0.253 -2.861", "O 1.789 -0.178 1.409", "O 0.270 2.110 1.747", "O -0.775 -1.597 -2.068", "O 3.173 -0.693 -0.701", "H -1.004 -2.177 1.257", "H -0.918 0.591 3.584", "H -2.802 0.699 1.071", "H -2.250 1.053 -0.374", "H 1.997 -0.759 2.159", "H -1.374 -0.856 3.217", "H -0.467 2.657 2.067", "H 2.580 -0.564 -1.474", "H 0.982 2.185 2.404", "H -0.817 -1.755 -1.088", "H -1.601 -1.942 -2.444", "H 3.478 -1.612 -0.764", "H 2.384 -0.429 0.614"], "saddle 2": ["O -1.499 -1.038 -0.382", "Ti 0.198 -0.318 0.503", "O -1.364 0.594 2.012", "O -0.091 1.453 -0.546", "O 1.214 -1.000 -0.565", "Ti 0.692 -0.861 -3.506", "F 0.428 -0.729 -5.269", "F 2.275 -0.033 -3.123", "F -0.177 0.755 -3.047", "F 1.542 -2.485 -3.512", "O 0.139 -1.874 1.898", "O 1.546 0.663 1.712", "O -0.823 -1.713 -2.749", "O 0.323 2.356 3.323", "H -2.346 -0.571 -0.310", "H -0.991 1.320 2.561", "H -0.822 2.031 -0.270", "H -0.163 1.320 -1.528", "H -0.597 -1.917 2.534", "H -2.189 0.934 1.632", "H 1.229 1.366 2.351", "H 0.349 3.302 3.106", "H 2.423 0.909 1.379", "H -0.778 -2.683 -2.745", "H -1.337 -1.302 -1.357", "H 0.484 2.304 4.280", "H 0.335 -2.784 1.619"], "the products' complex": ["O -1.381 -0.465 0.673", "Ti -0.821 1.217 -0.532", "O -2.623 0.501 -1.540", "O 0.179 0.097 -1.597", "O 0.464 1.609 0.732", "Ti 2.336 -2.054 1.249", "F 3.925 -2.113 0.360", "F 1.987 -3.823 1.224", "F 0.674 -1.533 1.942", "F 3.102 -1.997 2.882", "O 2.510 -0.006 0.885", "O -0.875 2.722 -1.522", "O 1.371 -2.074 -0.670", "O -2.341 2.091 0.759", "H -1.910 -1.160 0.250", "H -3.409 1.070 -1.499", "H 0.926 -1.248 -1.020", "H 0.429 0.328 -2.507", "H 1.724 0.623 0.848", "H -2.503 0.273 -2.477", "H -2.906 1.497 1.280", "H 0.281 2.122 1.536", "H -1.513 2.956 -2.215", "H -0.639 -0.909 1.153", "H 0.761 -2.811 -0.836", "H -2.919 2.781 0.394", "H 3.171 0.305 0.246"], "intermediate 2": ["O 1.495 1.127 1.301", "Ti 1.586 0.052 -0.473", "O 1.062 -0.601 -2.427", "O 2.939 -0.788 -0.146", "O 0.146 -1.154 0.148", "Ti -1.794 -1.717 -0.316", "F -3.513 -2.226 -0.573", "F -1.212 -2.122 -2.007", "F -1.356 -3.289 0.505", "F -2.141 0.062 -0.717", "O -0.087 1.724 -1.007", "O -2.270 -1.034 1.653", "O -0.984 1.268 2.283", "O 2.634 1.606 -1.451", "H 2.109 0.874 2.010", "H 0.309 -1.230 -2.471", "H 0.585 1.219 1.710", "H 0.514 -1.839 0.733", "H -0.119 2.465 -0.383", "H 1.764 -0.951 -2.999", "H -2.133 -1.669 2.375", "H -0.949 1.265 -0.916", "H -1.818 -0.188 1.926", "H -1.457 2.009 1.866", "H -1.011 1.459 3.235", "H 2.177 2.217 -2.053", "H 3.526 1.457 -1.804"], "saddle 3": ["O -1.174 -1.572 0.622", "Ti -0.181 -0.058 0.970", "O -1.386 0.128 2.786", "O -1.738 1.238 0.285", "O 0.624 0.077 -0.663", "Ti 0.200 -0.026 -2.617", "F -0.442 -0.405 -4.287", "F 1.202 1.410 -3.073", "F -1.323 1.053 -2.271", "F 1.588 -1.215 -2.778", "O 1.265 -0.675 1.916", "O 0.425 1.888 1.678", "O -1.025 -1.703 -2.029", "O 2.993 -0.101 -0.148", "H -1.979 -1.850 1.088", "H -1.593 -0.691 3.266", "H -2.639 1.025 0.576", "H -1.743 1.251 -0.707", "H 1.474 -0.456 2.838", "H -1.075 0.764 3.452", "H 1.378 2.053 1.765", "H 1.908 0.004 -0.495", "H 0.040 2.662 1.234", "H -1.192 -1.768 -1.048", "H -1.887 -1.782 -2.467", "H 3.427 -0.809 -0.658", "H 2.853 -0.444 0.766"]}, "run_times": ["search by a learned potential (OrbMol-v2) plus a model of solvation (27 atoms): 636 s on 32 vCPUs (AMD EPYC).", "convergence of saddles, with the descents to their ends, by B3LYP-D4 in C-PCM water, in PySCF, 8 runs (27 atoms): 720 to 1,434 s each on 16 vCPUs (AMD EPYC, Intel Xeon).", "relaxation of the lowest candidates by B3LYP-D4 in C-PCM water, in PySCF, 9 runs (27 atoms): 212 to 861 s each on 16 vCPUs (AMD EPYC, Intel Xeon).", "search by a learned potential (OrbMol-v2) plus a model of solvation, 5 runs (12 to 27 atoms): 110 to 2,137 s each on 16 vCPUs (AMD EPYC, Intel Xeon).", "vibrations by B3LYP-D4 in C-PCM water, in PySCF, 10 runs (27 atoms): 719 to 1,023 s each on 32 vCPUs (AMD EPYC).", "def2-TZVPD single points in PySCF, in four functionals in SMD water, and in ωB97M-V also in C-PCM and a vacuum, 15 runs (27 atoms): 898 to 2,243 s each on 8 vCPUs (AMD EPYC, Intel Xeon).", "relaxation of the lowest candidates by B3LYP-D4 in C-PCM water, in PySCF (12 atoms): 826 s on 8 vCPUs (AMD EPYC).", "vibrations by B3LYP-D4 in C-PCM water, in PySCF (12 atoms): 224 s on 16 vCPUs (AMD EPYC).", "relaxation of the lowest candidates by B3LYP-D4 in C-PCM water, in PySCF, 8 runs (2 to 15 atoms): 12 to 165 s each on 4 vCPUs (AMD EPYC, Intel Xeon).", "vibrations by B3LYP-D4 in C-PCM water, in PySCF, 4 runs (2 to 15 atoms): 7 to 311 s each on 4 vCPUs (AMD EPYC).", "search by a learned potential (OrbMol-v2) plus a model of solvation, 3 runs (2 to 9 atoms): 11 to 205 s each on 4 vCPUs (AMD EPYC, Intel Xeon).", "ωB97M-V/def2-QZVPPD single point in SMD water, in PySCF, 7 runs (27 atoms): 232 to 475 s each on 32 vCPUs (AMD EPYC, Intel Xeon).", "def2-TZVPD single points in PySCF, in four functionals in SMD water, and in ωB97M-V also in C-PCM and a vacuum, 5 runs (2 to 15 atoms): 11 to 617 s each on 4 vCPUs (AMD EPYC).", "ωB97M-V/def2-QZVPPD single point in SMD water, in PySCF (12 atoms): 224 s on 8 vCPUs (AMD EPYC).", "ωB97M-V/def2-QZVPPD single point in SMD water, in PySCF (15 atoms): 108 s on 4 vCPUs (AMD EPYC)."]}